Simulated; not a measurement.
{"formula": "BaMg6Bi4", "space_group": "I4/mmm", "property": "orbital make-up of the electronic states", "method": {"name": "r²SCAN+rVV10, with Löwdin's projections of the states", "program": "our DFT code", "known_error": "In our tests on 61 crystals, our DFT code and VASP agreed within 0.05 eV on a centre and 1 point on a share nine times in ten, but another choice of orbitals often changes a share by 10 to 60% of itself, and typically moves a centre by 0.1 eV, or by 0.3 for an early metal's d and 0.7 for a metal's p."}, "notes": ["Our DFT code projects the states on free atoms' orbitals, made orthogonal by Löwdin's method, and our own script averages over energy, so counts and shares are approximate.", "A shell's centre is the mean energy of the middle 80% of its filled states, over all its element's atoms, and its marks are the means around their 10% and 90% points. Its count includes its share of the bonds, so a formally empty shell has one too.", "Energies are from the Fermi level, and states are counted down to −17 eV. A shell may have gaps between its marks, so its centre is a mean and needn't be a level. Weight in a distant band can pull a mark far out, and the centre too.", "Densities of states are of both spins, and are converged to about 5%, except beside narrow peaks and in dips. Those at the Fermi level are averaged over about 0.1 eV, so beside a steep edge they take in its tail.", "The empty d shell of Ba is projected on for the shares, and not for the counts.", "The d shell of Ba is wide enough to take in part of the neighbours' states, so its weight at the Fermi level can be too high.", "These states are calculated without spin–orbit coupling, which would split Ba 5p and Bi 6p."], "caution": "Some of these results are doubtful; see the notes after them.", "structure": {"cell": {"a": 4.672, "c": 30.162}, "sites": [["Ba", "2a", 0, 0, 0], ["Mg", "4d", 0, 0.5, 0.25], ["Mg", "8g", 0, 0.5, 0.1196], ["Bi", "4e", 0, 0, 0.1853], ["Bi", "4e", 0, 0, 0.439]], "relaxed_in": "r²SCAN+rVV10", "starting_structure": "a calculated one from the Alexandria database"}, "values": {"filled_shells": {"Ba 5p": {"electrons_per_atom": 6.0, "centre_eV": -14.86, "lower_mark_eV": -15.0, "upper_mark_eV": -14.7}, "Bi 6s": {"electrons_per_atom": 1.9, "centre_eV": -11.74, "lower_mark_eV": -12.2, "upper_mark_eV": -9.0}, "Bi 6p": {"electrons_per_atom": 4.8, "centre_eV": -3.29, "lower_mark_eV": -5.2, "upper_mark_eV": -1.8}}, "states_at_the_fermi_level_per_eV_per_atom": 0.44, "mean_states_per_eV_per_atom_in_ranges_from_the_fermi_level": {"−1.5 to 0 eV": 0.15, "−0.3 to 0 eV": 0.42, "0 to 0.3 eV": 0.48, "0 to 1.5 eV": 0.52}, "shares_at_the_fermi_level_percent": {"Ba 5d": 18, "Bi 6p": 15, "Bi 6s": 4, "the rest": 63}, "states_at_the_fermi_level_per_eV_per_atom_of_its_element": {"Ba 5d": 0.86, "Bi 6s": 0.053, "Bi 6p": 0.18}}, "ground_state": {"method": "r²SCAN+rVV10", "program": "our DFT code", "energy_above_hull_meV_per_atom": 117, "magnetic_order": "none"}, "notes_on_the_results": {"notes": ["Within 1.5 eV of the Fermi level the density of states, per eV and atom and averaged over about 0.1 eV, is highest (0.79) at +1.45 eV. Unaveraged, it is under 0.002, as in a gap or a very light band, from about −1.34 to −0.74 eV.", "The rest of the states lies in shells that aren't named, such as most elements' outer s, or in no orbital, as between the atoms. At the Fermi level it is so large that the named shells are a poor description. Most metals' empty p shells aren't projected on, so their neighbours' counts and shares take in part of that weight."]}, "run_times": {"this_property": ["Our DFT code, r²SCAN+rVV10 single point with density of states, 2 runs (11 atoms, 8×8×8 k-mesh, 14×14×14 k-mesh for the density of states): 27 to 59 s each on 16 vCPUs.", "Of these, the runs added for the analysis of the shells (methods run: r²SCAN+rVV10) used 16 vCPU-minutes.", "Of these, the runs added for the analysis of the Fermi level (methods run: r²SCAN+rVV10) used 7.2 vCPU-minutes.", "A calculation may also rest on runs that weren't added for it."]}}